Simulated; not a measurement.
{"formula": "UNi4P2", "space_group": "P4_2/mnm", "property": "relaxed structure and formation energy", "method": {"name": "r²SCAN", "program": "dft", "known_error": "On compounds of Pa to Cm in our tests, with or without rVV10, it missed over 50 measured formation enthalpies by 0.07 to 0.08 eV per atom and 147 volumes by 2.2% on average."}, "notes": ["A learned potential took the relaxation's first steps, and DFT finished it. No distortion of lower symmetry was looked for, except any that an order of spins or orbitals brings, so the crystal may be unstable against one.", "The values with spin–orbit coupling rest on a further run, with no atom moved and the spins started along c. All the others leave it out. With Pa to Cm we haven't tested the coupling's effect on the formation energy against measurement, and it can differ much between functionals and between programs.", "The hull is built from a list of measured and predicted phases of these elements, in the same method. Most of those were relaxed by a learned potential and then loosely by DFT, which in a few left the potential's cell as it was.", "In our tests the cohesive energies of 22 transition metals missed by 0.4 eV per atom on average, and a compound carries its elements' errors in proportion.", "In our tests the cohesive energies of Th to Cm missed by up to 1 eV per atom.", "The states at the Fermi level are averaged over about 0.1 eV.", "Our list of phases has no other structure of this formula, so none was compared.", "A partly filled 5f shell has several states in r²SCAN, and a calculation can end in one that is up to 0.1 eV per atom above the lowest, with another gap and another ranking of the magnetic orders. In our tests, r²SCAN's volumes for metals with moments on uranium ran from 4% too small to 7% too large.", "The moments on uranium are the spins alone, without the orbital moment, which opposes the spin and is usually as large or larger. The real moments on uranium, and their order, may be quite different, and in many such metals they vanish.", "Uranium has no stable isotope, so this crystal is radioactive.", "DFT can miss strong correlation in the 5f bands of uranium, so the real states at the Fermi level may be quite different.", "r²SCAN can give a metal moments that are too large, or that the real one lacks, and can choose the wrong order."], "structure": {"cell": {"a": 7.042, "c": 3.628}, "sites": [["U", "2a", 0, 0, 0], ["Ni", "8i", 0.1603, 0.588, 0], ["P", "4f", 0.2799, 0.2799, 0]], "relaxed_in": "r²SCAN", "before_relaxation": {"source": "a calculated one from the Materials Project", "space_group": "P4_2/mnm", "cell": {"a": 7.03, "c": 3.634}, "sites": [["U", "2a", 0, 0, 0], ["Ni", "8i", 0.1599, 0.588, 0], ["P", "4f", 0.2799, 0.2799, 0]]}}, "values": {"formation_energy_eV_per_atom": -0.734, "energy_above_hull_meV_per_atom": 0, "cohesive_energy_eV_per_atom": 5.14, "band_gap_eV": 0.0, "states_at_fermi_level_per_eV_per_atom": 0.73, "unenhanced_sommerfeld_coefficient_mJ_per_K2_per_mol_of_atoms": 1.73, "density_g_per_cm3": 9.87, "volume_Å3_per_atom": 12.85, "magnetic_order": "antiferromagnetic", "kind_of_order_is_decided_in_this_method": true, "net_moment_μB_per_formula_unit": 0.0, "formation_energy_with_spin_orbit_eV_per_atom": -0.744, "band_gap_with_spin_orbit_eV": 0.0, "states_at_fermi_level_with_spin_orbit_per_eV_per_atom": 0.77, "dimensions_of_bonding": 3, "is_polar": false, "nearest_neighbours_Å": {"Ni–P": 2.3, "U–P": 2.79}, "neighbours": {"U": "6 P (2 at 2.79 and 4 at 2.85 Å), 12 Ni (8 at 3.07 and 4 at 3.11 Å) and 2 U at 3.63 Å [UP₆ octahedron, angles 79 to 101°]", "Ni": "3 P (2 at 2.30 and 1 at 2.33 Å), 6 Ni (1 at 2.51 and 5 at 2.57 Å) and 3 U (2 at 3.07 and 1 at 3.11 Å)", "P": "6 Ni (4 at 2.30 and 2 at 2.33 Å) and 3 U (1 at 2.79 and 2 at 2.85 Å)"}, "lowest_mixture_of_other_formulas": [{"formula": "UNi3P2", "space_group": "Pmmn", "share_of_atoms": 0.857, "formation_energy_eV_per_atom": -0.836, "structure_is_from": "Alexandria"}, {"formula": "Ni", "share_of_atoms": 0.143}], "energy_above_that_mixture_meV_per_atom": -18}, "notes_on_the_results": {"notes": ["Through its 6 P, U shares edges with 2 U and 12 Ni, and corners with 8 U (U–P–U 140°) and 12 Ni. Through its 3 P, Ni shares edges with 3 U and 1 Ni, and corners with 3 U and 13 Ni (Ni–P–Ni 67 to 147°).", "The formation energy is relative to α-U, ferromagnetic fcc Ni and black P (measured enthalpies usually start from red P or else from white P, which lies higher).", "The relaxed crystal is itself among the listed phases, one from the Materials Project, and the Materials Project or the COD lists a sample in its space group."]}, "run_times": {"relaxation_and_ground_state": ["r²SCAN single point, 14 runs: from 13 s (14 atoms, 252 k-points, light settings) to 8.2 min (28 atoms, 128 k-points, spin-polarised, light settings) on 4 vCPUs, summing to 38 min.", "r²SCAN single point (56 atoms, 4×4×4 k-mesh, spin-polarised, light settings): 4.0 min on 16 vCPUs (Intel Xeon).", "r²SCAN single point (56 atoms, 96 k-points, spin-polarised, light settings): 22 s on one H100 GPU.", "r²SCAN relaxation (14 atoms, 216 k-points, spin-polarised, 8 steps): 11 min on 4 vCPUs (Intel Xeon Platinum 8375C).", "r²SCAN single point with band energies (14 atoms, 450 k-points, bands at 224 k-points, spin-polarised): 16 s on one H100 GPU.", "r²SCAN single point with density of states (14 atoms, 108 k-points, 864-point k-mesh for the density of states, spin-polarised): 1.8 min on 4 vCPUs (Intel Xeon 6975P-C).", "r²SCAN+SOC single point with density of states (14 atoms, 108 k-points, 864-point k-mesh for the density of states): 6.3 min on 16 vCPUs (Intel Xeon).", "Together these used 6.1 vCPU-hours and 39 s of an H100."]}}